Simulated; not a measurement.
{"formula": "Sn(PF6)F", "space_group": "P1", "property": "band gap under pressure", "method": {"name": "r²SCAN+rVV10, from cells of slightly less and more volume with the shape and atoms relaxed, at 0 K", "program": "dft", "known_error": "In our tests of r²SCAN on nine mostly stiff crystals without moments, the gap's dE/d ln V was on average 1.0 eV from the measured one and its dE/dP 7 meV per GPa, though a soft crystal's error per GPa can be many times that."}, "notes": ["Its molecules, chains or layers are only weakly bound to one another, so the modulus, and any slope per GPa, is rough.", "The slopes leave out spin–orbit coupling, which can change them.", "The remaining notes are on the crystal's structure and ground state.", "The gap of a halide in r²SCAN+rVV10 is typically 25 to 35% too narrow, by our tests."], "caution": "Some of these results are doubtful; see the notes after them.", "values": {"gap_slope_with_pressure_meV_per_GPa": -26.7, "gap_slope_with_log_volume_eV": 0.63, "least_direct_gap_slope_with_log_volume_eV": 0.67, "hydrostatic_bulk_modulus_GPa": 23.4}, "structure": {"cell": {"a": 4.697, "b": 6.998, "c": 7.218, "alpha": 105.32, "beta": 103.42, "gamma": 90.5}, "sites": [["Sn", "1a", 0, 0, 0], ["Sn", "1a", 0.3491, 0.6933, 0.597], ["P", "1a", 0.5954, 0.5394, 0.0864], ["P", "1a", 0.887, 0.158, 0.5167], ["F", "1a", 0.0279, 0.9495, 0.4279], ["F", "1a", 0.0847, 0.1621, 0.7375], ["F", "1a", 0.1533, 0.2774, 0.4795], ["F", "1a", 0.3365, 0.4197, 0.1269], ["F", "1a", 0.3923, 0.5331, 0.8649], ["F", "1a", 0.4656, 0.7466, 0.1751], ["F", "1a", 0.5396, 0.9243, 0.868], ["F", "1a", 0.627, 0.0338, 0.5547], ["F", "1a", 0.6955, 0.1438, 0.2962], ["F", "1a", 0.7233, 0.3342, 0.9894], ["F", "1a", 0.7583, 0.3624, 0.6064], ["F", "1a", 0.8007, 0.5497, 0.301], ["F", "1a", 0.8573, 0.6612, 0.0399], ["F", "1a", 0.986, 0.7701, 0.7274]], "relaxed_in": "r²SCAN+rVV10", "starting_structure": "a guess, made by putting other elements into another crystal's structure, and relaxing or resizing it with learned potentials"}, "ground_state": {"method": "r²SCAN+rVV10", "program": "dft", "energy_above_hull_meV_per_atom": 0, "band_gap_eV": 5.42, "band_gap_with_spin_orbit_eV": 5.37, "magnetic_order": "none"}, "notes_on_the_results": {"notes": ["With 2% less and more volume (steps of 0.02 in ln V), and the shape and atoms relaxed, the pressure changes by +0.52 and −0.42 GPa, which is a bulk modulus of 23.4 GPa. Each 1% of volume changes a by 0.58%, b by 0.12% and c by 0.31%, and the angles too.", "The r²SCAN+rVV10 gap changes by −13 meV when squeezed and by +12 meV when stretched, so dE/d ln V is 0.63 eV and dE/dP is −26.7 meV per GPa.", "The least direct gap changes by −14 meV when squeezed and by +13 meV when stretched, so its dE/d ln V is 0.67 eV and its dE/dP is −28.5 meV per GPa.", "A slope of under 1 eV in the volume is within the method's error, so even its sign is unsure."]}, "run_times": {"this_property": ["r²SCAN+rVV10 relaxation in a fixed cell, 9 runs (18 atoms, 200 k-points): from 26 s (1 step) to 90 s (7 steps) on 16 vCPUs (AMD EPYC), summing to 8.3 min.", "r²SCAN+rVV10 single point with band energies, 3 runs (18 atoms, 45 k-points): from 13 s (bands at 77 k-points) to 16 s (bands at 81 k-points) on 16 vCPUs (AMD EPYC), summing to 43 s.", "Together these used 2.4 vCPU-hours."]}}